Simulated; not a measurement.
{"material": "amorphous SiO₂/largely crystalline HfO₂ with an oxide layer of 75% Lu and 25% Ba", "family": "dipole layers between amorphous silica and largely crystalline hafnia", "design": {"dopant": "Lu", "codopant": "Ba", "share": 25}, "added_cations_1e14_per_cm2": {"Ba": 1.81, "Lu": 5.44}, "method": "Learned potentials made this structure. NEP89 quenched the two films, and PET-MAD relaxed them, and then, with every mass set to 25 u, melted the middle of the stack at 5000 K, held it at 3200 K for 4.5 ps, cooled it to 1400 K in 9 ps and then to 100 K, and relaxed it. r²SCAN at 500 eV (PAW, Γ point, dipole correction) then relaxed it for up to 12 steps, towards 0.12 eV/Å. Atoms tagged 0 stayed where the potentials put them, and those tagged 2 moved as one body. The undoped stacks' and crystalline oxides' values were calculated beforehand in the DFT code, with the same PAW files. A threshold shift is the vacuum step of a blank, which is the same stack with a layer of HfO₂, less this stack's.", "check_against_measurements": "This method missed its check: for six elements, differences between mean shifts were 0.32 V off, where 0.25 was allowed and predicting no change gives 0.44. That supports a large change's direction, and not its size. The other quantities are unchecked. No measured shift was compared for Ba. No measured shift was compared for Lu.", "limits": "There is no silicon channel, gate metal or fixed charge, and the layer was put at the interface by hand. The potentials have no explicit long-range electrostatics. PET-MAD's energies favour large dipoles more than r²SCAN's do, so it probably exaggerates differences between layers. The slab's free faces can set its gap. The melt's height is fixed by an assumed volume for each oxide, which the added thickness mostly repeats.", "note": "This is one small glass. Its step scatters from glass to glass by 0.6 to 1.2 V, depending on the layer, so only the mean of many is a prediction. A state's shares are as the DFT code divides it among the atoms, and another division would give other shares.", "zero_of_the_shifts": "The blank only adds HfO₂ to HfO₂, which should shift nothing, yet its vacuum step lies 0.26 ± 0.05 V from that of the stack with no layer, for an unknown cause. So the zero of these shifts is unsure by about that much, and those from the blank were mostly more negative than the measured ones.", "threshold_shift_of_all_cells_V": {"mean": -0.548, "standard_error": 0.073, "cells": 128, "mean_from_the_stack_with_no_layer": -0.284}, "r2SCAN": {"vacuum_step_hafnia_less_silica_eV": 0.673, "slab_gap_eV": 3.084, "highest_filled_state_shares": {"O": 0.93, "Si": 0.0, "Hf": 0.06, "Lu": 0.01, "Ba": 0.0}, "lowest_empty_state_shares": {"O": 0.69, "Si": 0.19, "Hf": 0.02, "Lu": 0.06, "Ba": 0.05}, "threshold_shift_V": -1.47, "largest_force_left_eV_per_angstrom": 0.044, "dopants": {"Ba": {"effective_coordination_number": 5.8, "oxygen_bond_angstrom": 2.803, "share_of_its_oxygens_on_Si": 0.67, "share_of_its_oxygens_on_Hf": 0.6}, "Lu": {"effective_coordination_number": 4.79, "oxygen_bond_angstrom": 2.163, "share_of_its_oxygens_on_Si": 0.54, "share_of_its_oxygens_on_Hf": 0.58}}, "Si_O_Si_bridges": 39, "oxygens_on_one_Si": 19, "O_O_bonds": 0}, "structure_from_the_learned_potentials": {"cell_angstrom": [10.5, 10.5, 29.0], "elements": "O Si O O Si O O O Si O O O Si Si O O Si O O Si Si Si O O O O O O O Si Si O O Si O Si Si O Si O O O O O O O Si O O Si O Si O Si O Si O O O Si O O O Si O O Si Si O O O O O O Hf O O Hf O Hf O Hf O O Hf O O O O O O Hf O O Hf Hf O O Hf O Hf O O O O O O Hf Hf Hf O Hf O Hf Hf O Hf O O O O Hf O O O Hf Hf O O Hf O O O Hf O O Hf O O O Hf O O O O Lu O Lu O Lu Lu O O O O Lu O Ba Lu O O O Ba", "tags": "1110100111100111100000000110110111001101000010001111101001101001000010112221222212112121221121211111221121111122211211221122122112221211122212211111111111111111111", "positions_angstrom": [[2.733, 7.452, 12.226], [0.028, 10.393, 11.19], [5.975, 6.199, 9.059], [5.727, 4.44, 7.259], [3.353, 6.48, 15.063], [9.86, 3.636, 5.859], [4.069, 10.345, 7.598], [7.668, 7.787, 10.506], [2.093, 0.124, 15.88], [6.929, 4.007, 9.714], [6.454, 7.642, 13.088], [3.89, 1.062, 5.255], [5.192, 7.603, 6.043], [6.221, 1.289, 10.816], [1.049, 5.189, 10.191], [3.269, 5.691, 9.096], [1.717, 6.28, 9.178], [2.062, 2.992, 5.608], [9.553, 6.292, 6.017], [6.739, 4.906, 8.416], [4.602, 10.347, 6.052], [10.162, 10.208, 6.485], [0.714, 2.523, 7.795], [4.682, 3.587, 5.171], [3.867, 2.398, 7.514], [9.13, 2.636, 14.441], [2.419, 1.656, 12.34], [0.279, 1.008, 5.688], [9.034, 2.48, 9.178], [8.498, 8.64, 9.377], [3.622, 2.554, 5.894], [3.334, 5.936, 16.547], [4.868, 1.74, 11.655], [8.455, 1.445, 15.326], [6.201, 0.14, 6.22], [4.479, 6.776, 8.887], [2.672, 8.462, 10.975], [0.496, 1.134, 10.214], [4.22, 1.172, 8.54], [3.152, 1.226, 9.755], [7.399, 4.626, 5.283], [4.439, 8.884, 5.345], [8.222, 4.952, 7.73], [5.248, 6.187, 5.249], [5.695, 1.351, 9.237], [1.017, 6.368, 7.725], [5.783, 4.693, 5.666], [9.318, 7.638, 8.353], [1.8, 7.81, 9.71], [0.133, 4.98, 11.554], [3.687, 9.808, 11.374], [3.433, 0.956, 11.358], [10.087, 0.485, 12.589], [8.778, 4.847, 6.183], [6.653, 10.335, 11.208], [7.301, 9.563, 6.723], [8.658, 9.953, 5.944], [0.873, 3.961, 12.546], [4.342, 5.451, 14.191], [10.303, 7.266, 7.109], [7.471, 2.226, 11.279], [10.142, 0.188, 8.039], [4.367, 7.405, 7.414], [8.238, 3.278, 10.338], [7.586, 9.566, 8.325], [0.325, 8.695, 6.455], [10.347, 1.604, 8.806], [0.586, 2.57, 6.18], [9.155, 4.381, 11.108], [6.732, 8.081, 6.32], [9.468, 9.516, 10.338], [4.249, 7.852, 10.081], [8.684, 9.357, 21.815], [5.185, 6.634, 22.014], [1.686, 8.108, 23.4], [6.041, 2.975, 18.532], [3.427, 1.712, 23.823], [10.432, 0.272, 22.293], [5.178, 4.105, 21.817], [10.432, 5.521, 22.3], [9.136, 5.35, 17.278], [5.187, 8.108, 23.404], [3.329, 5.346, 20.24], [9.733, 0.708, 16.081], [6.933, 0.27, 22.301], [4.254, 8.368, 17.791], [6.931, 1.71, 23.829], [6.846, 8.087, 16.003], [10.435, 9.403, 23.767], [1.683, 6.634, 22.012], [1.388, 7.647, 18.549], [0.035, 6.091, 18.498], [1.682, 1.384, 22.008], [3.725, 0.115, 15.807], [8.679, 2.857, 23.404], [1.922, 9.33, 19.616], [3.472, 8.044, 20.038], [7.844, 5.626, 14.042], [6.139, 6.51, 14.794], [4.337, 7.808, 15.02], [1.679, 2.856, 23.401], [6.938, 9.404, 23.777], [8.874, 1.992, 18.862], [0.098, 5.169, 20.181], [3.434, 6.964, 23.823], [3.568, 3.026, 19.251], [1.013, 2.288, 18.738], [5.076, 9.354, 19.6], [7.111, 1.406, 18.351], [1.066, 8.084, 13.481], [10.431, 1.709, 23.825], [3.433, 5.521, 22.298], [8.684, 6.634, 22.013], [1.797, 3.758, 19.752], [3.267, 6.572, 18.529], [8.682, 1.387, 22.011], [10.31, 0.898, 18.138], [9.082, 7.389, 19.012], [3.437, 9.406, 23.775], [10.436, 6.962, 23.828], [9.592, 8.194, 14.005], [8.408, 9.095, 19.702], [5.19, 9.355, 21.818], [5.183, 1.383, 22.015], [7.596, 0.174, 14.813], [8.686, 8.108, 23.401], [6.932, 5.519, 22.302], [6.655, 8.1, 19.409], [10.465, 6.46, 12.177], [3.432, 0.27, 22.298], [6.922, 4.152, 23.778], [1.689, 9.355, 21.814], [10.479, 10.15, 19.874], [5.179, 2.858, 23.403], [1.764, 5.009, 18.17], [8.537, 9.972, 17.912], [5.162, 4.234, 19.774], [8.673, 4.107, 21.82], [6.936, 6.96, 23.829], [1.679, 4.105, 21.818], [5.098, 9.28, 16.325], [10.424, 4.152, 23.774], [3.428, 4.155, 23.775], [5.684, 10.473, 17.842], [6.889, 0.132, 20.129], [8.454, 7.058, 12.608], [6.917, 5.251, 20.188], [0.63, 2.005, 13.572], [7.518, 2.267, 16.388], [8.706, 9.199, 15.732], [7.187, 6.23, 18.355], [5.078, 5.704, 18.434], [3.427, 0.088, 20.082], [1.255, 9.328, 11.594], [1.51, 9.519, 14.801], [8.262, 4.312, 15.709], [1.843, 6.623, 14.535], [3.379, 4.405, 12.01], [5.809, 8.555, 11.386], [1.712, 1.644, 15.404], [6.518, 5.266, 16.308], [1.586, 10.282, 17.453], [3.782, 3.186, 16.728]]}, "structure_after_r2SCAN": {"cell_angstrom": [10.5, 10.5, 29.0], "elements": "O Si O O Si O O O Si O O O Si Si O O Si O O Si Si Si O O O O O O O Si Si O O Si O Si Si O Si O O O O O O O Si O O Si O Si O Si O Si O O O Si O O O Si O O Si Si O O O O O O Hf O O Hf O Hf O Hf O O Hf O O O O O O Hf O O Hf Hf O O Hf O Hf O O O O O O Hf Hf Hf O Hf O Hf Hf O Hf O O O O Hf O O O Hf Hf O O Hf O O O Hf O O Hf O O O Hf O O O O Lu O Lu O Lu Lu O O O O Lu O Ba Lu O O O Ba", "tags": "1110100111100111100000000110110111001101000010001111101001101001000010112221222212112121221121211111221121111122211211221122122112221211122212211111111111111111111", "positions_angstrom": [[2.71, 7.348, 12.158], [0.032, 10.331, 11.152], [5.976, 6.196, 9.046], [5.727, 4.44, 7.259], [3.242, 6.19, 14.866], [9.86, 3.636, 5.859], [4.069, 10.345, 7.598], [7.64, 7.745, 10.463], [2.005, -0.142, 15.776], [6.898, 3.977, 9.691], [6.415, 7.43, 13.002], [3.89, 1.062, 5.255], [5.192, 7.603, 6.043], [6.222, 1.238, 10.802], [1.071, 5.087, 10.102], [3.289, 5.665, 9.057], [1.734, 6.236, 9.156], [2.062, 2.992, 5.608], [9.553, 6.292, 6.017], [6.739, 4.906, 8.416], [4.602, 10.347, 6.052], [10.162, 10.208, 6.485], [0.714, 2.523, 7.795], [4.682, 3.587, 5.171], [3.867, 2.398, 7.514], [9.017, 2.334, 14.29], [2.408, 1.567, 12.33], [0.279, 1.008, 5.688], [9.005, 2.446, 9.148], [8.476, 8.619, 9.372], [3.622, 2.554, 5.894], [3.247, 5.6, 16.324], [4.873, 1.645, 11.664], [8.352, 1.111, 15.152], [6.201, 0.14, 6.22], [4.479, 6.776, 8.887], [2.664, 8.406, 10.958], [0.486, 1.119, 10.21], [4.22, 1.172, 8.54], [3.16, 1.188, 9.76], [7.399, 4.626, 5.283], [4.439, 8.884, 5.345], [8.222, 4.952, 7.73], [5.248, 6.187, 5.249], [5.693, 1.369, 9.226], [1.017, 6.368, 7.725], [5.783, 4.693, 5.666], [9.318, 7.638, 8.353], [1.819, 7.763, 9.67], [0.136, 4.884, 11.454], [3.685, 9.742, 11.375], [3.434, 0.875, 11.362], [10.064, 0.368, 12.555], [8.778, 4.847, 6.183], [6.696, 10.284, 11.124], [7.301, 9.563, 6.723], [8.658, 9.953, 5.944], [0.832, 3.837, 12.432], [4.235, 5.198, 13.954], [10.303, 7.266, 7.109], [7.441, 2.212, 11.272], [10.142, 0.188, 8.039], [4.367, 7.405, 7.414], [8.203, 3.238, 10.307], [7.586, 9.566, 8.325], [0.325, 8.695, 6.455], [10.347, 1.604, 8.806], [0.586, 2.57, 6.18], [9.122, 4.366, 11.028], [6.732, 8.081, 6.32], [9.468, 9.489, 10.29], [4.255, 7.839, 10.072], [8.561, 8.961, 21.626], [5.061, 6.238, 21.825], [1.562, 7.712, 23.211], [5.922, 2.614, 18.354], [3.303, 1.316, 23.635], [10.308, -0.124, 22.105], [5.054, 3.709, 21.628], [10.308, 5.125, 22.112], [9.019, 5.025, 17.058], [5.063, 7.711, 23.215], [3.206, 4.982, 20.041], [9.625, 0.395, 15.921], [6.809, -0.126, 22.112], [4.124, 8.03, 17.602], [6.807, 1.314, 23.64], [6.718, 7.741, 15.879], [10.311, 9.007, 23.578], [1.559, 6.238, 21.823], [1.263, 7.299, 18.342], [-0.078, 5.737, 18.301], [1.558, 0.988, 21.819], [3.635, -0.162, 15.667], [8.555, 2.461, 23.216], [1.802, 8.951, 19.452], [3.356, 7.666, 19.841], [7.714, 5.308, 13.853], [6.024, 6.209, 14.646], [4.218, 7.52, 14.837], [1.556, 2.46, 23.212], [6.814, 9.008, 23.588], [8.755, 1.656, 18.707], [-0.014, 4.821, 19.978], [3.311, 6.568, 23.635], [3.446, 2.666, 19.054], [0.881, 1.982, 18.518], [4.956, 8.985, 19.423], [7.001, 1.053, 18.198], [0.982, 7.877, 13.374], [10.308, 1.313, 23.636], [3.309, 5.125, 22.11], [8.56, 6.238, 21.824], [1.686, 3.42, 19.555], [3.148, 6.212, 18.326], [8.558, 0.991, 21.822], [10.196, 0.569, 17.993], [8.972, 7.057, 18.781], [3.313, 9.01, 23.586], [10.312, 6.565, 23.639], [9.502, 7.904, 13.92], [8.294, 8.73, 19.534], [5.066, 8.958, 21.63], [5.059, 0.987, 21.826], [7.506, -0.166, 14.622], [8.562, 7.712, 23.212], [6.808, 5.123, 22.113], [6.54, 7.739, 19.23], [10.457, 6.374, 12.023], [3.308, -0.126, 22.109], [6.799, 3.756, 23.589], [1.565, 8.959, 21.625], [10.352, 9.8, 19.704], [5.055, 2.462, 23.214], [1.654, 4.672, 17.958], [8.41, 9.646, 17.749], [5.036, 3.881, 19.595], [8.55, 3.71, 21.631], [6.813, 6.564, 23.64], [1.556, 3.709, 21.629], [4.977, 8.961, 16.171], [10.301, 3.756, 23.585], [3.304, 3.759, 23.586], [5.583, 10.122, 17.673], [6.774, -0.236, 19.944], [8.382, 6.778, 12.505], [6.797, 4.882, 19.988], [0.576, 1.89, 13.544], [7.392, 1.912, 16.21], [8.575, 8.867, 15.643], [7.061, 5.887, 18.18], [4.952, 5.337, 18.234], [3.306, -0.293, 19.888], [1.254, 9.266, 11.528], [1.42, 9.275, 14.686], [8.118, 3.971, 15.535], [1.722, 6.359, 14.362], [3.361, 4.208, 11.803], [5.798, 8.526, 11.415], [1.634, 1.391, 15.328], [6.366, 4.916, 16.103], [1.487, 9.969, 17.311], [3.758, 2.826, 16.568]]}, "run_times": ["melt and quench of 2 cells with the learned potential PET-MAD, 64 runs (163 atoms): 1,997 to 6,034 s each on 4 vCPUs (AMD EPYC, Intel Xeon).", "r²SCAN relaxation, 128 runs (163 atoms): 150 to 2,032 s each on 16 vCPUs (AMD EPYC, Intel Xeon).", "HSE06 single point, 4 runs (163 atoms): 460 to 1,134 s each on 16 vCPUs (AMD EPYC, Intel Xeon)."]}